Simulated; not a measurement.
{"material": "Fm-3m Au(111) on Fm-3m Cu(111)", "family": "joints between two conductors", "design": {"substrate": "Cu", "film": "Au", "fit": 1}, "method": "One abrupt interface between two stoichiometric slabs in vacuum, at 0 K, with the film strained to the substrate. Indices are on the axes of each space group's standard setting. Each crystal was relaxed beforehand in r²SCAN+rVV10 in VASP. The learned potential PET-MAD ranked its faces and endings, and with D3 chose the arrangement, and but for magnetic metals and some other magnets set the film's thinning and inner displacements and each slab's far face, which DFT holds as they are. r²SCAN+rVV10 in our DFT code (PAW, 480 eV, dipole correction) relaxed up to 6 Å on each side of the interface, and the same atoms of each slab alone, for up to three pairs of endings. The values are those of the pair with the highest work of separation less the cost of its two cuts, which is the potential's less what the bare slabs gain in DFT.", "check_against_measurements": {"summary": "The works were compared with published values for 30 pairs. The 6 pairs of solid elements, whose values rest on estimated surface energies, were 0.27 J/m² off (root mean square), but the 24 of a metal on a carbide, nitride or boride, mostly measured as liquid drops and then raised by 28% (the median by which the solid metals' calculated surface energies exceed their liquids' measured surface tensions), were 1.3 J/m² too high on average, and their differences hardly beat predicting none (1.15 against 1.26 J/m²). The work functions of 41 faces, nearly all of elements, were 0.31 eV off, and 0.11 eV too low on average. Works between other compounds, and the distance, are unchecked. About a fifth of the library was added after this comparison: most of its magnets, ordered alloys and semimetals, every crystal of over 24 atoms, and those with Pr, Nd or a noble gas.", "properties": {"work of separation": {"bar": "missed, with an error in a change of 1.18 J/m², against a bar of 0.45 and 1.44 for predicting no change", "least_change_taken_as_resolved": "1.45 J/m²"}, "contact potential": {"bar": "missed, with an error in a change of 0.41 eV, against a bar of 0.30 and 0.82 for predicting no change", "least_change_taken_as_resolved": "0.45 eV"}}}, "warnings": ["Nothing tests how far the two crystals would react in time, or whether this interface could be grown. Other faces, endings or oxygen contents can give very different values."], "substrate": {"formula": "Cu", "space_group": "Fm-3m", "lattice_lengths_A": [3.569, 3.569, 3.569], "face": "(111)", "cells_in_the_ending": 1, "outer_planes_before_relaxing": "Cu, Cu at 2.1 Å", "bare_work_function_eV": 4.93}, "film": {"formula": "Au", "space_group": "Fm-3m", "lattice_lengths_A": [4.112, 4.112, 4.112], "face": "(111)", "cells_in_the_ending": 1, "outer_planes_before_relaxing": "Au, Au at 2.4 Å", "note": "The lattice lengths are the unstrained crystal's, and the bare levels the strained film's.", "bare_work_function_eV": 5.27}, "fit": "3 cells of Au(111) on 4 of Cu(111), with [11-2] along [10-1], in 22.1 Å² and 39 atoms; the film is strained by +0.2% and +0.2% in the plane and −0.4% along its normal", "values": {"work_of_separation_J_per_m2": 2.87, "shortest_distance_across_A": 2.49, "contact_potential_eV": 0.34}, "standard_errors": {}, "definitions": {"work_of_separation_J_per_m2": "The energy to part the interface into two relaxed slabs, with the film still strained.", "shortest_distance_across_A": "The shortest distance between an atom of the substrate and one of the film.", "contact_potential_eV": "The film's work function less the substrate's, on the bare faces that join."}, "search": ["the learned potential PET-MAD, with D3's dispersion, relaxed 32 placings, and has a work of separation of 2.94 J/m² for this one"], "other_endings": [], "bonding": "shortest distance across 2.49 Å (Au–Cu, the film's atom first); contacts within 1.17 times their covalent radii and 0.7 Å of both atoms' shortest: Au–Cu 31.7 per nm² at 2.49–2.67 Å", "structure": {"cell_A": [[5.048, 0.0, 0.0], [-2.524, 4.372, 0.0], [0.0, 0.0, 35.84]], "symbols": "Cu Cu Cu Cu Cu Cu Cu Cu Cu Cu Cu Cu Cu Cu Cu Cu Cu Cu Cu Cu Cu Cu Cu Cu Au Au Au Au Au Au Au Au Au Au Au Au Au Au Au", "substrate_atoms": 24, "positions_from_the_learned_potential_A": [[1.26, 0.72, 6.9], [-0.0, 1.45, 8.93], [0.0, 0.0, 10.96], [1.27, 0.74, 12.99], [0.03, 1.46, 15.03], [0.01, 0.01, 17.12], [0.0, 2.91, 6.9], [-1.26, 3.64, 8.93], [-1.26, 2.19, 10.96], [0.01, 2.92, 13.01], [-1.25, 3.67, 15.03], [-1.25, 2.19, 16.96], [3.79, 0.72, 6.9], [2.52, 1.45, 8.93], [2.53, 0.0, 10.96], [3.79, 0.73, 13.01], [2.52, 1.45, 15.03], [0.01, 4.37, 17.12], [2.52, 2.91, 6.9], [1.26, 3.64, 8.93], [1.27, 2.19, 10.96], [2.53, 2.92, 13.01], [1.27, 3.65, 15.08], [1.28, 2.18, 17.12], [2.97, 0.7, 28.94], [-1.24, 2.16, 26.52], [2.13, 2.16, 24.16], [2.96, 0.7, 21.79], [-1.24, 2.17, 19.46], [0.45, 2.16, 28.94], [1.29, 3.61, 26.52], [-0.4, 3.62, 24.16], [0.45, 2.17, 21.79], [1.28, 3.63, 19.37], [-2.08, 3.61, 28.94], [1.29, 0.7, 26.52], [-0.4, 0.7, 24.16], [-2.09, 3.63, 21.79], [1.28, 0.72, 19.36]], "relaxed_positions_A": [[1.26, 0.72, 6.9], [-0.0, 1.45, 8.93], [0.0, 0.0, 10.96], [1.27, 0.73, 13.0], [0.03, 1.44, 15.06], [0.02, -0.0, 17.14], [0.0, 2.91, 6.9], [-1.26, 3.64, 8.93], [-1.26, 2.19, 10.96], [0.01, 2.92, 13.02], [-1.24, 3.65, 15.05], [-1.24, 2.18, 17.0], [3.79, 0.72, 6.9], [2.52, 1.45, 8.93], [2.53, 0.0, 10.96], [3.79, 0.73, 13.02], [2.53, 1.44, 15.05], [0.02, 4.36, 17.14], [2.52, 2.91, 6.9], [1.26, 3.64, 8.93], [1.27, 2.19, 10.96], [2.53, 2.92, 13.02], [1.29, 3.64, 15.1], [1.28, 2.18, 17.14], [2.98, 0.72, 28.91], [-1.23, 2.18, 26.5], [2.14, 2.19, 24.14], [2.96, 0.7, 21.79], [-1.24, 2.17, 19.49], [0.46, 2.18, 28.91], [1.3, 3.64, 26.5], [-0.39, 3.64, 24.14], [0.46, 2.17, 21.79], [1.28, 3.63, 19.38], [-2.07, 3.64, 28.91], [1.3, 0.72, 26.5], [-0.39, 0.73, 24.14], [-2.09, 3.64, 21.79], [1.28, 0.71, 19.37]], "largest_force_eV_per_A": 0.013}, "run_times": ["structure search with the learned potential PET-MAD and D3 (39 atoms): 85 s on 16 vCPUs (AMD EPYC).", "r²SCAN+rVV10 relaxation of a slab in our DFT code, 3 runs (15 to 39 atoms): 22 to 83 s each on 16 vCPUs (AMD EPYC).", "r²SCAN+rVV10 single point of a slab in our DFT code, 3 runs (15 to 39 atoms): 17 to 172 s each on 16 vCPUs (AMD EPYC, Intel Xeon)."]}